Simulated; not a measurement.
{"formula": "Sc5Co5Ga", "space_group": "Cmcm", "property": "magnetic ground state among collinear orders", "method": {"name": "r²SCAN", "program": "dft", "known_error": "On metals of V to Ni other than oxides and halides in our tests, it told rightly whether a magnet has a net moment or is an antiferromagnet in 82 of 96, made strong magnets' net moments 14% too large on average, and gave moments to 13 of 22 that have no magnetic order. Its competing phases and elements may have used any of our builds. Put on one zero, their energies agreed within 0.13 meV per atom in nine of ten, but about one magnetic run in fifty ended in another state."}, "notes": ["The moments are spins alone, and a site's is that within a sphere whose radius is about 0.4 of its atom's shortest bond.", "A label such as Sc1 counts that element's sites, in the structure's order.", "r²SCAN puts the magnetic metals Cr, Fe and Co too low in energy beside many of their compounds, so one that has been made can seem unstable, most of all where that element is among its competing phases.", "Plain r²SCAN's moments in the antiferromagnetic metals that we tested were about right where the measured ones are large, but 1 to 2 μB too high where those are about 2 μB or less. Plain r²SCAN also gives moments, small or large, to many metals that have no magnetic order."], "caution": "Some of these results are doubtful; see the notes after them.", "structure": {"cell": {"a": 4.002, "b": 9.308, "c": 19.441}, "sites": [["Sc", "4c", 0, 0.3036, 0.25], ["Sc", "8f", 0, 0.0064, 0.156], ["Sc", "8f", 0, 0.2985, 0.0645], ["Co", "4c", 0, 0.599, 0.25], ["Co", "8f", 0, 0.2859, 0.6534], ["Co", "8f", 0, 0.4133, 0.5585], ["Ga", "4a", 0, 0, 0]], "relaxed_in": "r²SCAN", "starting_structure": "a guess, made by putting other elements into another crystal's structure, and relaxing or resizing it with learned potentials"}, "values": {"magnetic_order": "antiferromagnetic", "kind_of_order_is_decided_in_this_method": true, "net_moment_μB_per_formula_unit": 0.0, "site_moments_μB": {"Sc1": [0.08, -0.08], "Sc2": [0.11, -0.11], "Co1": [1.17, -1.17], "Co2": [1.2, -1.2], "Co3": [0.93, -0.93]}, "list_of_orders": [{"order": "the ground state's order (spins opposed in all of the Co3–Co3 pairs at 2.76 Å, all of the Co1–Co1 pairs at 4.01 Å and half of the Co3–Co3 pairs at 4.28 Å)", "energy_meV_per_magnetic_atom": -21}, {"order": "spins opposed in none of the Co3–Co3 pairs at 2.76 Å, all of the Co1–Co1 pairs at 4.01 Å and half of the Co3–Co3 pairs at 4.28 Å", "energy_meV_per_magnetic_atom": -16.1}, {"order": "spins opposed in none of the Co3–Co3 pairs at 2.76 Å, none of the Co1–Co1 pairs at 4.01 Å and all of the Co3–Co3 pairs at 4.28 Å", "energy_meV_per_magnetic_atom": -13.2}, {"order": "parallel spins", "energy_meV_per_magnetic_atom": 0}]}, "ground_state": {"method": "r²SCAN", "program": "dft", "energy_above_hull_meV_per_atom": 127}, "notes_on_the_results": {"notes": ["By their coarse meshes of k-points, the list's energies can be several meV off.", "Spins are parallel out to 2.19 Å, and opposed in all of the Co3–Co3 pairs at 2.79 Å and in none of the Co1–Co3 pairs at 3.73 Å.", "This is the lowest state found from 72 collinear starts. The list's distances and energies, per Co, are from rougher runs with fewer k-points, on the structure relaxed from parallel spins. With the two compared states relaxed and with the full k-points, this state lies 22 meV per Co below parallel spins. The list leaves out further states, from −9.5 up.", "In its magnetic order, a distortion shifts atoms by up to 0.01 Å, which is averaged out in the structure that is given."]}}